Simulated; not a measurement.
{"formula": "C5H3ClCuN2O2", "space_group": "Pc", "property": "relaxed structure and formation energy", "method": {"name": "r²SCAN+rVV10", "program": "dft", "known_error": "On molecular and organic crystals with hydrogen in our tests, none with a Hubbard U, it put 14 formation energies 0.1 eV per atom below their measured enthalpies, and made volumes 5% too small, on average. Its competing phases and elements may have used any of our builds. Put on one zero, their energies agreed within 0.13 meV per atom in nine of ten, but about one magnetic run in fifty ended in another state."}, "notes": ["The hull is built from a list of measured and predicted phases of these elements, in the same method. Most of those were relaxed by a learned potential and then loosely by DFT, which in a few left the potential's cell as it was.", "In our tests the cohesive energies of 22 transition metals missed by 0.4 eV per atom on average, and a compound carries its elements' errors in proportion.", "The formation energy leaves out zero-point energy, which matters with so much hydrogen.", "An organic compound can lie far above the hull and still keep, since its bonds change only over high barriers.", "The groups are judged by their atoms' distances, and leave out bonds to metals.", "A label such as Cu1 counts that element's sites, in the structure's order.", "The formation energy is relative to fcc Cu, graphite, O₂ molecules, N₂ molecules, H₂ molecules and Cl₂ molecules.", "Another structure of this formula may hold other molecules, as an isomer does, and then isn't a form of the same compound.", "r²SCAN binds monovalent Cu in oxides too weakly against divalent Cu and the metal, by about 0.1 eV for each Cu atom in our test against measurement. So it makes Cu₂O unstable against CuO and Cu, though the real one is stable. r²SCAN binds monovalent Cu in halides too weakly against divalent Cu and the metal, by 0.3 to 0.5 eV for each Cu atom in our tests against measurement. So it makes the real CuCl, CuBr and CuI unstable, and halides with less Cu too stable.", "Without a U, the gap in r²SCAN+rVV10 of a compound with moments on an open d shell can be several times too narrow.", "r²SCAN+rVV10 can choose the wrong magnetic order, or give one to a crystal that really has none."], "caution": "Some of these results are doubtful; see the notes after them.", "values": {"formation_energy_eV_per_atom": -0.328, "energy_above_hull_meV_per_atom": 222, "cohesive_energy_eV_per_atom": 5.06, "band_gap_eV": 1.64, "gap_is_direct": false, "least_direct_gap_eV": 1.66, "density_g_per_cm3": 2.25, "volume_Å3_per_atom": 11.7, "magnetic_order": "antiferromagnetic", "kind_of_order_is_decided_in_this_method": false, "net_moment_μB_per_formula_unit": 0.0, "covalent_groups_of_non_metals_per_formula_unit": {"C5H3N2O2": 1}, "dimensions_of_bonding": 2, "is_polar": true, "nearest_neighbours_Å": {"C–H": 1.08, "C–O": 1.24, "C–N": 1.33, "Cu–O": 1.95, "Cu–Cl": 2.22}, "neighbours": {"Cu1 and Cu2": "2 O (1 at 1.95 to 1.99 and 1 at 2.29 to 2.37 Å), 2 N at 1.99 to 2.01 Å and 1 Cl at 2.22 to 2.24 Å [distorted CuO₂N₂Cl square pyramid]", "C1 and C7": "1 N at 1.34 Å and 2 C at 1.38 to 1.49 Å", "C2, C3, C4, C5, C8 and C9": "1 H at 1.08 Å, 1 N at 1.33 to 1.34 Å and 1 C at 1.38 to 1.40 Å (N–C–C 120 to 122°)", "C6 and C10": "2 O at 1.24 to 1.28 Å (125 to 126° apart) and 1 C at 1.49 Å", "O1 and O4": "1 C at 1.28 Å and 1 Cu at 1.95 to 1.99 Å (C–O–Cu 115°)", "O2 and O3": "1 C at 1.24 Å and 1 Cu at 2.29 to 2.37 Å (C–O–Cu 127 to 165°)", "N1, N2, N3 and N4": "2 C at 1.33 to 1.34 Å (118° apart) and 1 Cu at 1.99 to 2.01 Å", "H1, H2, H3, H4, H5 and H6": "1 C at 1.08 Å", "Cl1 and Cl2": "1 Cu at 2.22 to 2.24 Å"}, "lowest_mixture_of_other_formulas": [{"formula": "NH4Cl", "space_group": "P-43m", "share_of_atoms": 0.321, "formation_energy_eV_per_atom": -0.706, "structure_is_from": "the Materials Project"}, {"formula": "C", "share_of_atoms": 0.286}, {"formula": "CO2", "space_group": "Pa-3", "share_of_atoms": 0.214, "formation_energy_eV_per_atom": -1.384, "structure_is_from": "the Materials Project"}, {"formula": "N2", "space_group": "P4_2/mnm", "share_of_atoms": 0.089, "formation_energy_eV_per_atom": -0.047, "structure_is_from": "the Materials Project"}, {"formula": "Cu", "share_of_atoms": 0.058}, {"formula": "Cu3Cl4", "space_group": "I-42m", "share_of_atoms": 0.031, "formation_energy_eV_per_atom": -0.725, "structure_is_from": "OQMD"}], "energy_above_that_mixture_meV_per_atom": 222}, "structure": {"cell": {"a": 6.897, "b": 10.375, "c": 9.583, "beta": 107.2}, "sites": [["Cu", "2a", 0, 0.2078, 0], ["Cu", "2a", 0.4452, 0.2798, 0.4653], ["C", "2a", 0.0453, 0.2732, 0.7296], ["C", "2a", 0.1249, 0.2929, 0.6149], ["C", "2a", 0.33, 0.1624, 0.8559], ["C", "2a", 0.4089, 0.1804, 0.739], ["C", "2a", 0.6079, 0.3711, 0.2204], ["C", "2a", 0.6921, 0.0766, 0.4354], ["C", "2a", 0.7117, 0.1755, 0.327], ["C", "2a", 0.7265, 0.3507, 0.1271], ["C", "2a", 0.8307, 0.1558, 0.2361], ["C", "2a", 0.8438, 0.3241, 0.7316], ["O", "2a", 0.5815, 0.1102, 0.5149], ["O", "2a", 0.7285, 0.3726, 0.6197], ["O", "2a", 0.7776, 0.0287, 0.9391], ["O", "2a", 0.8057, 0.3118, 0.8535], ["N", "2a", 0.1492, 0.2095, 0.8503], ["N", "2a", 0.3082, 0.2468, 0.6205], ["N", "2a", 0.6021, 0.2831, 0.3196], ["N", "2a", 0.8382, 0.2443, 0.1367], ["H", "2a", 0.0448, 0.3491, 0.5202], ["H", "2a", 0.4117, 0.1087, 0.9523], ["H", "2a", 0.5536, 0.1397, 0.7419], ["H", "2a", 0.5173, 0.4572, 0.2135], ["H", "2a", 0.7295, 0.4204, 0.0443], ["H", "2a", 0.9195, 0.069, 0.2427], ["Cl", "2a", 0.2389, 0.0991, 0.1644], ["Cl", "2a", 0.2608, 0.4553, 0.3769]], "relaxed_in": "r²SCAN+rVV10", "before_relaxation": {"source": "a measured one from the Crystallography Open Database", "space_group": "Pc", "cell": {"a": 7.044, "b": 10.511, "c": 9.693, "beta": 106.24}, "sites": [["Cu", "2a", 0, 0.2072, 0], ["Cu", "2a", 0.4522, 0.2794, 0.4695], ["C", "2a", 0.0504, 0.2729, 0.7363], ["C", "2a", 0.1328, 0.2917, 0.6204], ["C", "2a", 0.3302, 0.1597, 0.8544], ["C", "2a", 0.4114, 0.1824, 0.7464], ["C", "2a", 0.623, 0.3706, 0.2254], ["C", "2a", 0.6982, 0.0771, 0.4432], ["C", "2a", 0.7106, 0.1767, 0.3312], ["C", "2a", 0.7372, 0.3475, 0.1332], ["C", "2a", 0.8315, 0.1539, 0.2375], ["C", "2a", 0.8538, 0.3219, 0.7379], ["O", "2a", 0.5835, 0.1112, 0.5174], ["O", "2a", 0.7459, 0.3686, 0.6252], ["O", "2a", 0.7811, 0.0233, 0.9446], ["O", "2a", 0.8157, 0.3059, 0.857], ["N", "2a", 0.1559, 0.2083, 0.8543], ["N", "2a", 0.3162, 0.2436, 0.6276], ["N", "2a", 0.6118, 0.2845, 0.331], ["N", "2a", 0.8417, 0.2431, 0.1402], ["H", "2a", 0.0626, 0.3365, 0.5395], ["H", "2a", 0.3977, 0.1088, 0.9308], ["H", "2a", 0.5394, 0.154, 0.7556], ["H", "2a", 0.5517, 0.4461, 0.2163], ["H", "2a", 0.7402, 0.4079, 0.0638], ["H", "2a", 0.9021, 0.0783, 0.2436], ["Cl", "2a", 0.2353, 0.1065, 0.1674], ["Cl", "2a", 0.2815, 0.455, 0.3889]]}}, "measured": ["Measured at 298 K: a = 7.044 Å, b = 10.511 Å, c = 9.693 Å and β = 106.24° (Wen et al., CrystEngComm, 2013; COD 7209852). The relaxed volume is 4.9% smaller. In the measured cell, the relaxed fractional coordinates put every atom but H within 0.11 Å of its measured place, and every H within 0.26 Å. A measured place of H is often rough, above all where it was found with X-rays, which hardly see H and put it too near the atom that it is bonded to."], "notes_on_the_results": {"notes": ["DFT reaches this structure both by itself and after a learned potential has taken the relaxation's first steps. No distortion of lower symmetry was looked for, except any that an order of spins or orbitals brings, so the crystal may be unstable against one.", "The lowest orders that were compared lie within 1 meV per magnetic atom of each other, so in this method the crystal would order only below about 10 K, if at all, unless other pairs of spins couple more strongly.", "The strongest bonds, judged by their lengths, form layers, and the shortest contact between those is O–H at 2.27 Å. Between atoms other than H it is C–O at 2.87 Å.", "Another structure of this formula, a measured one (COD 4305661) in space group Pbcm, lies 22 meV per atom below the crystal. That structure has a formation energy of −0.350 eV per atom and 11.3 Å³ per atom, and is listed with 56 atoms in its primitive cell. On its own mesh of k-points, that structure's gap is 0.7 eV in r²SCAN+rVV10 (a full calculation may find another magnetic order, and a gap that differs by about 1 eV).", "The magnetic order is undecided, since the lowest states are too close to rank with confidence.", "The gap depends on the order: in r²SCAN+rVV10 and on the same k-points, another state, with a net moment of 0.5 μB per formula unit, has a gap that is 0.06 eV narrower.", "The band gap is indirect, from the zone-boundary point k = (0, 0, 0.5) to the zone-boundary point k = (0, 0.5, 0). The least direct gap lies at the zone-boundary point k = (0, 0.5, 0.5). Here k is in the reciprocal axes of the conventional cell."]}, "run_times": {"relaxation_and_ground_state": ["The learned potential PET-MAD, first guess at the structure, which DFT may not use (56 atoms): 54 s on 4 vCPUs (AMD EPYC).", "r²SCAN+rVV10 single point, 23 runs: from 9 s (56 atoms, 12 k-points, light settings) to 35 s (56 atoms, 20 k-points, spin-polarised) on 16 vCPUs (AMD EPYC), summing to 8.0 min.", "r²SCAN+rVV10 relaxation, 6 runs (56 atoms, spin-polarised): from 42 s (12 k-points, 7 steps) to 2.0 min (20 k-points, 11 steps) on 16 vCPUs (AMD EPYC), summing to 8.6 min.", "r²SCAN+rVV10 single point with band energies, 2 runs (56 atoms, 60 k-points, spin-polarised): 2.4 min (bands at 66 k-points) and 2.8 min (bands at 59 k-points) on 16 vCPUs (AMD EPYC).", "Together these used 5.9 vCPU-hours."]}}